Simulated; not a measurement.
{"formula": "La2YGe2", "space_group": "P4/mbm", "property": "relaxed structure and formation energy", "method": {"name": "r²SCAN", "program": "dft", "known_error": "On alloys and other crystals with few anions or none in our tests, it missed measured formation enthalpies by 0.05 eV per atom and volumes by 1.5% on average. Its competing phases and elements may have used any of our builds. Put on one zero, their energies agreed within 0.13 meV per atom in nine of ten, but about one magnetic run in fifty ended in another state."}, "notes": ["A learned potential took the relaxation's first steps, and DFT finished it. No distortion of lower symmetry was looked for, except any that an order of spins or orbitals brings, so the crystal may be unstable against one.", "The hull is built from a list of measured and predicted phases of these elements, in the same method. Most of those were relaxed by a learned potential and then loosely by DFT, which in a few left the potential's cell as it was.", "In our tests the cohesive energies of 22 transition metals missed by 0.4 eV per atom on average, and a compound carries its elements' errors in proportion.", "The states at the Fermi level are averaged over about 0.1 eV.", "The formation energy is relative to double hcp La, hcp Y (ferromagnetic in r²SCAN, unlike the real metal; the moments lower that metal by about 40 meV per Y atom) and diamond Ge.", "Our list of phases has no other structure of this formula, so none was compared.", "r²SCAN can give a metal moments that are too large, or that the real one lacks, and can choose the wrong order."], "caution": "Some of these results are doubtful; see the notes after them.", "values": {"formation_energy_eV_per_atom": -0.895, "energy_above_hull_meV_per_atom": 39, "cohesive_energy_eV_per_atom": 4.84, "band_gap_eV": 0.0, "states_at_fermi_level_per_eV_per_atom": 0.26, "unenhanced_sommerfeld_coefficient_mJ_per_K2_per_mol_of_atoms": 0.62, "density_g_per_cm3": 6.06, "volume_Å3_per_atom": 28.08, "magnetic_order": "ferromagnetic", "kind_of_order_is_decided_in_this_method": false, "net_moment_μB_per_formula_unit": 0.97, "dimensions_of_bonding": 3, "is_polar": false, "nearest_neighbours_Å": {"Y–Ge": 3.04, "La–Ge": 3.08}, "neighbours": {"La": "6 Ge (2 at 3.08 and 4 at 3.28 Å), 1 La at 3.20 Å and 4 Y at 3.80 Å", "Y": "4 Ge at 3.04 Å and 8 La at 3.80 Å", "Ge": "2 Y at 3.04 Å and 6 La (2 at 3.08 and 4 at 3.28 Å)"}, "shortest_distances_of_other_pairs_Å": {"Ge–Ge": 3.86}, "lowest_mixture_of_other_formulas": [{"formula": "La4Ge3", "space_group": "I-43d", "share_of_atoms": 0.591, "formation_energy_eV_per_atom": -0.974, "structure_is_by_analogy": true}, {"formula": "Y5Ge3", "space_group": "P6_3/mcm", "share_of_atoms": 0.32, "formation_energy_eV_per_atom": -0.927, "structure_is_from": "the Materials Project"}, {"formula": "La7Ge3", "space_group": "P6_3mc", "share_of_atoms": 0.089, "formation_energy_eV_per_atom": -0.696, "structure_is_from": "Alexandria"}], "energy_above_that_mixture_meV_per_atom": 39}, "structure": {"cell": {"a": 8.15, "c": 4.227}, "sites": [["La", "4g", 0.1386, 0.6386, 0], ["Y", "2b", 0, 0, 0.5], ["Ge", "4h", 0.3327, 0.8327, 0.5]], "relaxed_in": "r²SCAN", "before_relaxation": {"source": "a calculated one from the Alexandria database", "space_group": "P4/mbm", "cell": {"a": 8.112, "c": 4.251}, "sites": [["La", "4g", 0.1427, 0.6427, 0], ["Y", "2b", 0, 0, 0.5], ["Ge", "4h", 0.3376, 0.8376, 0.5]]}}, "notes_on_the_results": {"notes": ["The relaxed crystal is itself among the listed phases, one from Alexandria.", "The magnetic order is undecided, since the lowest states are too close to rank with confidence.", "Its electrons could fill whole bands, but these overlap the next by at least 0.73 eV."]}, "run_times": {"relaxation_and_ground_state": ["The learned potential PET-MAD, first guess at the structure, which DFT may not use (10 atoms): 14 s on 4 vCPUs (AMD EPYC).", "r²SCAN single point, 7 runs (10 atoms): from 21 s (160 k-points, light settings) to 71 s (288 k-points, spin-polarised) on 4 vCPUs, summing to 4.8 min.", "r²SCAN single point, 7 runs (spin-polarised): from 11 s (10 atoms, 300 k-points, light settings) to 48 s (20 atoms, 144 k-points) on 16 vCPUs (AMD EPYC), summing to 2.8 min.", "r²SCAN relaxation (10 atoms, 160 k-points, spin-polarised, 7 steps): 14 s on 16 vCPUs (AMD EPYC).", "r²SCAN single point with band energies, 4 runs (10 atoms, 288 k-points, spin-polarised): from 15 s (bands at 17 k-points) to 37 s (bands at 290 k-points) on 16 vCPUs (AMD EPYC), summing to 99 s.", "Together these used 95 vCPU-minutes."]}}